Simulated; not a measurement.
{"formula": "Ca2MgAl3", "space_group": "R-3m", "property": "Bader charges", "method": {"name": "r²SCAN, with Bader's analysis of the density", "program": "our DFT code", "known_error": "In our tests on over 100 crystals, our DFT code's and VASP's mean charges of an element differed by 0.01 e in the median, and by about 0.3 e at most, in perchlorates, where our DFT code's match a calculation with all the electrons."}, "notes": ["A Bader charge is not an oxidation state: in a salt it's usually smaller, and in an alloy it also counts how the atoms share the space.", "Our own script averages the atoms' charges, and gives any maximum of the density on a bond between two like atoms of a non-metal or metalloid to those atoms.", "Electrons between the atoms, as in an electride, count as an atom's unless the density has a maximum there."], "values": {"mean_charges_e": {"Ca": 1.27, "Mg": 1.27, "Al": -1.27}, "mean_basin_volumes_Å3": {"Ca": 15.4, "Mg": 8.9, "Al": 32.0}}, "structure": {"cell": {"a": 5.782, "c": 14.069}, "sites": [["Ca", "6c", 0, 0, 0.3774], ["Mg", "3a", 0, 0, 0], ["Al", "9d", 0.5, 0, 0.5]], "relaxed_in": "r²SCAN", "starting_structure": "a calculated one from the Alexandria database"}, "ground_state": {"method": "r²SCAN", "program": "our DFT code", "energy_above_hull_meV_per_atom": 25, "magnetic_order": "none"}, "run_times": {"this_property": ["Our DFT code, r²SCAN single point with Bader charges (6 atoms, 9×9×9 k-mesh): 10 s on 4 vCPUs (AMD EPYC)."]}}